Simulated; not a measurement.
{"formula": "K4TeO5", "space_group": "I4", "property": "relaxed structure and formation energy", "method": {"name": "r²SCAN", "program": "dft", "known_error": "On oxides and halides in our tests, it missed measured formation enthalpies by 0.07 eV per atom and volumes by 1% on average. Its competing phases and elements may have used any of our builds. Put on one zero, their energies agreed within 0.13 meV per atom in nine of ten, but about one magnetic run in fifty ended in another state."}, "notes": ["A learned potential took the relaxation's first steps, and DFT finished it. No distortion of lower symmetry was looked for, except any that an order of spins or orbitals brings, so the crystal may be unstable against one.", "The values with spin–orbit coupling rest on a further run, with no atom moved. All the others leave it out.", "The hull is built from a list of measured and predicted phases of these elements, in the same method. Most of those were relaxed by a learned potential and then loosely by DFT, which in a few left the potential's cell as it was.", "A label such as O1 counts that element's sites, in the structure's order.", "The formation energy is relative to bcc K, trigonal Te and O₂ molecules.", "The gap in r²SCAN is typically 20 to 30% too narrow, by our tests."], "values": {"formation_energy_eV_per_atom": -1.6, "energy_above_hull_meV_per_atom": 0, "cohesive_energy_eV_per_atom": 3.59, "band_gap_eV": 2.34, "gap_is_direct": false, "least_direct_gap_eV": 2.39, "density_g_per_cm3": 3.38, "volume_Å3_per_atom": 17.86, "magnetic_order": "none", "formation_energy_with_spin_orbit_eV_per_atom": -1.593, "band_gap_with_spin_orbit_eV": 2.35, "least_direct_gap_with_spin_orbit_eV": 2.4, "dimensions_of_bonding": 3, "is_polar": true, "nearest_neighbours_Å": {"Te–O": 1.86, "K–O": 2.61}, "neighbours": {"K": "6 O at 2.61 to 3.10 Å", "Te": "5 O (1 at 1.86 and 4 at 1.92 Å) [TeO₅ square pyramid]", "O1": "1 Te at 1.86 Å and 4 K at 2.61 Å", "O2": "1 Te at 1.92 Å and 5 K at 2.66 to 3.10 Å"}, "shortest_distances_of_other_pairs_Å": {"K–K": 3.52}, "lowest_mixture_of_other_formulas": [{"formula": "K6TeO6", "space_group": "P2_1/c", "share_of_atoms": 0.65, "formation_energy_eV_per_atom": -1.53, "structure_is_by_analogy": true}, {"formula": "K2TeO4", "space_group": "C2/c", "share_of_atoms": 0.35, "formation_energy_eV_per_atom": -1.558, "structure_is_from": "our own calculations"}], "energy_above_that_mixture_meV_per_atom": -60}, "structure": {"cell": {"a": 7.995, "c": 5.589}, "sites": [["K", "8c", 0.0902, 0.2994, 0], ["Te", "2a", 0, 0, 0.4638], ["O", "2a", 0, 0, 0.1313], ["O", "8c", 0.0745, 0.2243, 0.5245]], "relaxed_in": "r²SCAN", "before_relaxation": {"source": "a calculated one from the Open Quantum Materials Database", "space_group": "I4", "cell": {"a": 8.011, "c": 5.527}, "sites": [["K", "8c", 0.0923, 0.299, 0], ["Te", "2a", 0, 0, 0.4624], ["O", "2a", 0, 0, 0.1225], ["O", "8c", 0.074, 0.2269, 0.5229]]}}, "notes_on_the_results": {"notes": ["Another structure of this formula, one built by analogy with a form of Na₄TeO₅, in space group P-1, lies 5 meV per atom above the crystal, which counts as a tie, and its volume is about 7% smaller.", "The relaxed crystal is itself among the listed phases, one from OQMD.", "No moments survive from a start with parallel spins.", "The band gap is indirect, from the zone-boundary point k = (1, 0, 0) to Γ. The least direct gap lies at Γ. Here k is in the reciprocal axes of the conventional cell."]}, "run_times": {"relaxation_and_ground_state": ["The learned potential PET-MAD, first guess at the structure, which DFT may not use (10 atoms): 17 s on 4 vCPUs (AMD EPYC).", "r²SCAN single point, 3 runs (10 atoms): from 5 s (32 k-points) to 17 s (256 k-points) on 4 vCPUs (Intel Xeon), summing to 35 s.", "r²SCAN relaxation (10 atoms, 45 k-points, 6 steps): 13 s on 4 vCPUs (AMD EPYC).", "r²SCAN single point with band energies, 2 runs (10 atoms, 48 k-points): 5 s (bands at 6 k-points) and 17 s (bands at 62 k-points) on 4 vCPUs (Intel Xeon 6975P-C).", "r²SCAN+SOC single point with band energies (10 atoms, 32 k-points, bands at 10 k-points): 19 s on 4 vCPUs (Intel Xeon 6975P-C).", "Together these used 7.1 vCPU-minutes."]}}